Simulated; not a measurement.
{"formula": "CdTiO3", "space_group": "Pmc2_1", "property": "Bader charges", "method": {"name": "r²SCAN, with Bader's analysis of the density", "program": "our DFT code", "known_error": "In our tests on over 100 crystals, our DFT code's and VASP's mean charges of an element differed by 0.01 e in the median, and by about 0.3 e at most, in perchlorates, where our DFT code's match a calculation with all the electrons."}, "notes": ["A Bader charge is not an oxidation state: in a salt it's usually smaller, and in an alloy it also counts how the atoms share the space.", "Our own script averages the atoms' charges, and gives any maximum of the density on a bond between two like atoms of a non-metal or metalloid to those atoms.", "The remaining notes are on the crystal's structure and ground state.", "A real form can lie above another if it is made at high pressure or temperature. DFT can also misrank two forms, as r²SCAN puts rutile above anatase, and hcp Co above bcc.", "The gap in r²SCAN is typically 20 to 30% too narrow, by our tests."], "caution": "The crystal's structure or ground state is in some doubt; see the notes after the results.", "values": {"mean_charges_e": {"Cd": 1.36, "Ti": 2.35, "O": -1.24}, "mean_basin_volumes_Å3": {"Cd": 13.4, "Ti": 6.8, "O": 11.6}}, "structure": {"cell": {"a": 7.612, "b": 5.32, "c": 5.442}, "sites": [["Cd", "2a", 0, 0.2372, 0], ["Cd", "2b", 0.5, 0.2537, 0.0816], ["Ti", "4c", 0.2493, 0.2549, 0.5315], ["O", "2a", 0, 0.3424, 0.5796], ["O", "2b", 0.5, 0.1605, 0.5208], ["O", "4c", 0.2014, 0.0516, 0.2541], ["O", "4c", 0.2971, 0.4505, 0.8487]], "relaxed_in": "r²SCAN", "starting_structure": "a calculated one from the Materials Project"}, "ground_state": {"method": "r²SCAN", "program": "our DFT code", "energy_above_hull_meV_per_atom": 26, "magnetic_order": "none"}, "notes_on_the_results": {"notes": ["The remaining notes are on the crystal's structure and ground state.", "The crystal lies 26 meV per atom above another structure of this formula, one from the Materials Project in space group R-3."]}, "run_times": {"this_property": ["Our DFT code, r²SCAN single point with Bader charges (20 atoms, 200 k-points): 49 s on 4 vCPUs (AMD EPYC)."]}}